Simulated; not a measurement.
{"property": "hyperfine couplings of a paramagnetic defect, as ESR and ENDOR would see them", "host": "rutile GeO₂", "formula": "GeO2", "defect": "Al on a site of Ge next to Ga on a site of Ge", "symbol": "Al_Ge–Ga_Ge", "charge": 0, "spin_S": "1", "method": "Every coupling is calculated by DFT, and not measured, in the plane-wave PAW program VASP 6.6.1 (a patched build), with the tensors as in Szász, Hornos, Marsman and Gali (Phys. Rev. B 88, 075202). Each is under its method's name: the screened hybrid HSE06; DD-PBE0, an unscreened hybrid with a share of 1/ε∞ = 0.249 of exact exchange (with ε∞ from r²SCAN in our DFT code); the meta-GGA r²SCAN; or the GGA PBEsol. With less exact exchange a trapped carrier tends to spread further. The cell has 144 sites, on r²SCAN's lattice from our DFT code, with the Γ point alone, a cutoff of 405 eV and the PAW files Al_GW, Ga_d_GW, Ge_d_GW and O. The starting structure and the spin came from an earlier search over sites, shapes and spins, in r²SCAN and HSE06 in our DFT code. HSE06 relaxed it at that spin, aiming at forces under 0.05 eV/Å. Each method was then made self-consistent at that one structure and spin, from HSE06's orbitals. The contact term includes VASP's perturbative term for the core's polarisation at O, which VASP finds with a GGA's potential in every method. It leaves out the frozen core's polarisation at Al, Ga and Ge. No zero-field splitting is given, since this method can't give one for spins on heavier atoms or on separate anions. The calculation is scalar-relativistic, with no spin–orbit coupling, and so has no g shift and no orbital term. It has no vibrations either. Nuclear spins, moments and abundances are from EasySpin's table, after Stone (IAEA INDC(NDS)-0658 and 0650).", "lab_check": "For nuclei other than transition-metal guests' own, the method passed its check against 73 measured couplings of 45 centres: HSE06's median error in a coupling's size was 7%, with 65 within 30%. DD-PBE0's was 7%, r²SCAN's 10% and PBEsol's 19%. HSE06's median error in 16 measured quadrupole couplings' sizes was 8%, and 58 of 71 centres had the point group of their source's model. Signs weren't checked, and many of the measured values were read from abstracts or from others' tables. Another 8 measured centres have no finished calculation.", "known_error": "In tests in HSE06 on a few centres, the largest coupling of the atom with the most spin changed by up to 7% in a cell twice as large (5 centres, in SiC, AlN, Si₃N₄ and HfO₂), by up to 3% with a higher cutoff and finer grids (9 centres), and by under 1% when relaxed further (10). In the first two of those tests, weaker couplings changed by up to 11% and 6%. All of those were at the Γ point. For five more centres in smaller cells of InGaZnO₄, In₂O₃ and ZnO, three of them at a mean-value point, the higher cutoff and finer grids changed none by over 4%. In narrower gaps the spin reaches further, and the errors are larger: for Se⁺ in Si, in PBEsol, 512 sites on a mesh changed the nearest Si's coupling by about 20%, and a weaker one by over a factor of two. Each PAW file was tested on a few small radicals or free ions, against all-electron X2C in PySCF in the same functional, with the coupling's operator by our own code. Each isotope below has VASP's error in a for the worst test with s-like spin, and for the worst with pure p or d spin, whose a comes from polarisation alone, where there was such a test. Those errors are percentages of the all-electron HSE06 value, and a positive one lies on the side away from zero. With p or d spin, much of r²SCAN's and PBEsol's difference from HSE06 in a is this error in the core's treatment, so b and the atoms' spins compare the functionals more fairly. The field gradients weren't tested in that way. Quadrupole couplings of B, Zn, Ga, Ge and In may be somewhat off. Searching 61 defects again, with three times the random moves, found a lower state at 7 of their 183 stable charges (4%).", "definitions": "Couplings are for H = S·A·I, with the state's whole spin S, and include the sign of the isotope's magnetic moment. The isotropic part a is the contact term. The axial part b is half of the dipolar principal value of largest size, so an axial tensor has a + 2b along its axis and a − b across it. At g = 2, 28.0 MHz splits a line by 1 mT. Vzz is the electric field gradient's principal value of largest size, and η is |Vxx − Vyy|/|Vzz|. In the methods other than HSE06, b and Vzz are from the principal values whose axes lie nearest to HSE06's. An atom's spin is the net spin, in electrons, of all the space that is nearer to it than to any other atom, so a vacancy's is shared among its neighbours. The parts by angular momentum are those within its PAW sphere, which misses much of a diffuse orbital and can take in some of a neighbour's. Places are in Å from the defect's middle. They and the axes are in the Cartesian frame of the primitive cell below. A small v is a vacancy.", "notes": ["Another state, with S = 0, was relaxed too, and in HSE06 lies 0.29 eV above this one.", "In PBEsol a level is partly filled, or a filled one lies above an empty one, so there the state isn't a gapped ground state at this spin.", "The quadrupole coupling of Al may be somewhat too small, through its PAW file."], "structure_in_HSE06": {"in_words": "One Al lies on a 6-fold site of Ge, with 6 O at 1.84 to 2.00 Å. One Ga lies on a 6-fold site of Ge, with 6 O at 1.87 to 2.06 Å. Those two atoms are 3.70 Å apart.", "atoms_as_element_x_y_z_spin": ["Al -1.21 -1.21 -0.72 -0.01", "Ga 1.21 1.21 0.72 -0.01", "O -2.51 -2.51 -0.70 0.00", "O 1.97 1.97 -0.81 0.00", "O -1.98 -0.27 -2.14 0.03", "O -0.27 -1.98 -2.14 0.03", "O 1.97 1.97 2.25 0.00", "O -1.96 -0.26 0.73 0.03", "O -0.26 -1.96 0.73 0.03", "O 2.43 -0.30 0.73 0.03", "O -0.30 2.43 0.73 0.03", "O 0.20 0.20 -0.78 0.85", "O 0.21 0.21 2.22 0.83"]}, "spin_on_all_atoms_by_element": {"HSE06": {"Al": -0.01, "Ga": -0.01, "Ge": -0.03, "O": 2.05}, "DD-PBE0": {"Al": -0.01, "Ga": -0.01, "Ge": -0.03, "O": 2.05}, "r²SCAN": {"Al": -0.01, "Ga": -0.01, "Ge": -0.05, "O": 2.07}, "PBEsol": {"Al": -0.01, "Ga": -0.01, "Ge": -0.05, "O": 2.06}}, "isotopes": {"⁶⁹Ga": {"I": "3/2", "γ/2π_MHz/T": 10.248, "Q_barn": 0.171, "natural_abundance_percent": 60.108, "tests_on_radicals": {"with s-like spin": {"all_electron_a_in_HSE06_MHz": 1783, "VASP's_error_percent": {"HSE06": -1, "r²SCAN": -3, "PBEsol": 0}}, "with pure p spin": {"all_electron_a_in_HSE06_MHz": -310, "VASP's_error_percent": {"HSE06": 22, "r²SCAN": 31, "PBEsol": 5}}, "VASP's_error_in_b_in_HSE06_percent": -2}}, "²⁷Al": {"I": "5/2", "γ/2π_MHz/T": 11.103, "Q_barn": 0.1466, "natural_abundance_percent": 100.0, "tests_on_radicals": {"with s-like spin": {"all_electron_a_in_HSE06_MHz": 640, "VASP's_error_percent": {"HSE06": -1, "r²SCAN": -5, "PBEsol": 0}}, "with pure p spin": {"all_electron_a_in_HSE06_MHz": -118, "VASP's_error_percent": {"HSE06": 4, "r²SCAN": 11, "PBEsol": -4}}, "VASP's_error_in_b_in_HSE06_percent": 0}}, "¹⁷O": {"I": "5/2", "γ/2π_MHz/T": -5.774, "Q_barn": -0.0256, "natural_abundance_percent": 0.038, "tests_on_radicals": {"with s-like spin": {"all_electron_a_in_HSE06_MHz": -275, "VASP's_error_percent": {"HSE06": 3, "r²SCAN": 15, "PBEsol": 6}}, "with pure p spin": {"all_electron_a_in_HSE06_MHz": -58.8, "VASP's_error_percent": {"HSE06": 5, "r²SCAN": 69, "PBEsol": 19}}, "VASP's_error_in_b_in_HSE06_percent": 2}}, "⁷³Ge": {"I": "9/2", "γ/2π_MHz/T": -1.49, "Q_barn": -0.19, "natural_abundance_percent": 7.73, "tests_on_radicals": {"with s-like spin": {"all_electron_a_in_HSE06_MHz": -209, "VASP's_error_percent": {"HSE06": -3, "r²SCAN": -4, "PBEsol": 0}}, "with pure p spin": {"all_electron_a_in_HSE06_MHz": -60.2, "VASP's_error_percent": {"HSE06": -12, "r²SCAN": -18, "PBEsol": 1}}, "VASP's_error_in_b_in_HSE06_percent": -1}}}, "about_the_shells": "No symmetry was imposed on the runs. The approximate point group has those of the crystal's operations that keep the nearby atoms within 0.07 Å (0.2 Å in a flexible network, if its bonds match), and the main spins and their couplings within 15%, in HSE06 or on a mesh if one was run. Spins and tensors are averaged over it, since the supercell and its k-point often have less symmetry than the defect. Where they split like nuclei by more than that, the group found is too low. A shell is the nuclei of one element that lie about as far from the defect's middle and whose principal values match within about 5% of the largest, by symmetry or by chance. Its values are their mean, and its place, neighbours and axis are those of one of them. Only the defect's own atoms, those with the most spin and the most strongly coupled are given, and none that lies nearly as close to the defect's image in the next cell. The values are for one frozen structure, whose spin can be gathered on fewer atoms than ESR finds. A real centre that hops or tunnels between like distortions shows their average, and one on another of the host's sites may differ.", "approximate_point_group": "Cs", "shells": [{"nucleus": "⁶⁹Ga", "count": 1, "role": "the defect's own", "place_Å": "1.21 1.21 0.72", "from_the_nearest_atom_with_the_most_spin_Å": 2.06, "neighbours": "6 O at 1.87 to 2.06 Å", "spin_on_each_atom": {"HSE06": -0.011, "DD-PBE0": -0.011, "r²SCAN": -0.011, "PBEsol": -0.007}, "spin_in_its_sphere_in_HSE06": {"s": -0.005, "p": -0.01, "d": -0.002}, "isotropic_a_MHz": {"HSE06": -36.5, "DD-PBE0": -36.2, "r²SCAN": -34.7, "PBEsol": -31.3}, "axial_b_MHz": {"HSE06": -0.78, "DD-PBE0": -0.78, "r²SCAN": -0.68, "PBEsol": -0.46}, "principal_values_in_HSE06_MHz": [-38.0, -36.1, -35.3], "axis_of_b_in_HSE06": "0.71 0.71 0.02", "quadrupole_coupling_eQVzz/h_MHz": {"HSE06": 19.6, "DD-PBE0": 19.7, "r²SCAN": 16.4, "PBEsol": 14.2}, "η_in_HSE06": 0.49}, {"nucleus": "²⁷Al", "count": 1, "role": "the defect's own", "place_Å": "-1.21 -1.21 -0.72", "from_the_nearest_atom_with_the_most_spin_Å": 2.0, "neighbours": "6 O at 1.84 to 2.00 Å", "spin_on_each_atom": {"HSE06": -0.007, "DD-PBE0": -0.007, "r²SCAN": -0.008, "PBEsol": -0.005}, "spin_in_its_sphere_in_HSE06": {"s": -0.002, "p": -0.004, "d": -0.002}, "isotropic_a_MHz": {"HSE06": -7.37, "DD-PBE0": -7.34, "r²SCAN": -7.77, "PBEsol": -6.74}, "axial_b_MHz": {"HSE06": 0.52, "DD-PBE0": 0.52, "r²SCAN": 0.37, "PBEsol": 0.25}, "principal_values_in_HSE06_MHz": [-8.11, -7.67, -6.34], "axis_of_b_in_HSE06": "0.70 0.70 0.16", "quadrupole_coupling_eQVzz/h_MHz": {"HSE06": -4.67, "DD-PBE0": -4.67, "r²SCAN": -4.16, "PBEsol": -4.04}, "η_in_HSE06": 0.67}, {"nucleus": "¹⁷O", "count": 1, "role": "the one with the most spin in HSE06", "place_Å": "0.20 0.20 -0.78", "neighbours": "1 Ge at 1.95 Å, 1 Al at 2.00 Å and 1 Ga at 2.06 Å", "spin_on_each_atom": {"HSE06": 0.847, "DD-PBE0": 0.849, "r²SCAN": 0.724, "PBEsol": 0.522}, "spin_in_its_sphere_in_HSE06": {"s": 0.013, "p": 0.686}, "isotropic_a_MHz": {"HSE06": -27.0, "DD-PBE0": -26.9, "r²SCAN": -45.4, "PBEsol": -10.5}, "core's_part_of_a_in_HSE06_MHz": 54.8, "axial_b_MHz": {"HSE06": -64.2, "DD-PBE0": -64.4, "r²SCAN": -55.5, "PBEsol": -38.9}, "principal_values_in_HSE06_MHz": [-155, 37.9, 36.5], "axis_of_b_in_HSE06": "0.71 -0.71 0.00", "quadrupole_coupling_eQVzz/h_MHz": {"HSE06": -12.5, "DD-PBE0": -12.6, "r²SCAN": -9.82, "PBEsol": -4.81}, "η_in_HSE06": 0.28}, {"nucleus": "¹⁷O", "count": 1, "place_Å": "0.21 0.21 2.22", "from_the_nearest_atom_with_the_most_spin_Å": 3.0, "neighbours": "2 Ge at 1.97 to 2.01 Å and 1 Ga at 2.06 Å", "spin_on_each_atom": {"HSE06": 0.825, "DD-PBE0": 0.828, "r²SCAN": 0.544, "PBEsol": 0.407}, "spin_in_its_sphere_in_HSE06": {"s": 0.013, "p": 0.673}, "isotropic_a_MHz": {"HSE06": -27.3, "DD-PBE0": -27.0, "r²SCAN": -32.2, "PBEsol": -8.12}, "core's_part_of_a_in_HSE06_MHz": 53.9, "axial_b_MHz": {"HSE06": -62.8, "DD-PBE0": -63.1, "r²SCAN": -41.7, "PBEsol": -30.2}, "principal_values_in_HSE06_MHz": [-153, 36.0, 35.1], "axis_of_b_in_HSE06": "0.71 -0.71 0.00", "quadrupole_coupling_eQVzz/h_MHz": {"HSE06": -11.6, "DD-PBE0": -11.7, "r²SCAN": -4.95, "PBEsol": -1.5}, "η_in_HSE06": 0.36}, {"nucleus": "¹⁷O", "count": 2, "place_Å": "-0.27 2.40 3.59", "from_the_nearest_atom_with_the_most_spin_Å": 4.91, "neighbours": "3 Ge at 1.89 to 1.90 Å", "spin_on_each_atom": {"HSE06": 0.029, "DD-PBE0": 0.029, "r²SCAN": 0.041, "PBEsol": 0.041}, "spin_in_its_sphere_in_HSE06": {"s": 0.001, "p": 0.027}, "isotropic_a_MHz": {"HSE06": -2.07, "DD-PBE0": -2.08, "r²SCAN": -2.54, "PBEsol": -1.1}, "core's_part_of_a_in_HSE06_MHz": 2.23, "axial_b_MHz": {"HSE06": -2.85, "DD-PBE0": -2.84, "r²SCAN": -3.63, "PBEsol": -3.23}, "principal_values_in_HSE06_MHz": [-7.78, 0.93, 0.64], "axis_of_b_in_HSE06": "0.17 0.91 0.37", "quadrupole_coupling_eQVzz/h_MHz": {"HSE06": 7.72, "DD-PBE0": 7.71, "r²SCAN": 7.12, "PBEsol": 7.06}, "η_in_HSE06": 0.17}, {"nucleus": "¹⁷O", "count": 2, "place_Å": "-1.98 -0.27 -2.14", "from_the_nearest_atom_with_the_most_spin_Å": 2.62, "neighbours": "2 Ge at 1.86 to 1.88 Å and 1 Al at 1.87 Å", "spin_on_each_atom": {"HSE06": 0.028, "DD-PBE0": 0.027, "r²SCAN": 0.048, "PBEsol": 0.057}, "spin_in_its_sphere_in_HSE06": {"s": 0.001, "p": 0.025}, "isotropic_a_MHz": {"HSE06": -2.02, "DD-PBE0": -2.02, "r²SCAN": -3.25, "PBEsol": -1.67}, "core's_part_of_a_in_HSE06_MHz": 2.12, "axial_b_MHz": {"HSE06": -2.69, "DD-PBE0": -2.67, "r²SCAN": -4.21, "PBEsol": -4.64}, "principal_values_in_HSE06_MHz": [-7.4, 0.7, 0.63], "axis_of_b_in_HSE06": "0.79 0.46 0.41", "quadrupole_coupling_eQVzz/h_MHz": {"HSE06": 6.29, "DD-PBE0": 6.28, "r²SCAN": 5.69, "PBEsol": 5.49}, "η_in_HSE06": 0.74}, {"nucleus": "¹⁷O", "count": 2, "place_Å": "-0.26 -1.96 0.73", "from_the_nearest_atom_with_the_most_spin_Å": 2.68, "neighbours": "2 Ge at 1.85 to 1.89 Å and 1 Al at 1.89 Å", "spin_on_each_atom": {"HSE06": 0.034, "DD-PBE0": 0.034, "r²SCAN": 0.051, "PBEsol": 0.055}, "spin_in_its_sphere_in_HSE06": {"s": 0.001, "p": 0.032}, "isotropic_a_MHz": {"HSE06": -1.84, "DD-PBE0": -1.83, "r²SCAN": -2.83, "PBEsol": -1.28}, "core's_part_of_a_in_HSE06_MHz": 2.66, "axial_b_MHz": {"HSE06": -2.55, "DD-PBE0": -2.53, "r²SCAN": -3.69, "PBEsol": -3.86}, "principal_values_in_HSE06_MHz": [-6.95, 1.7, -0.28], "axis_of_b_in_HSE06": "0.48 0.88 0.07", "quadrupole_coupling_eQVzz/h_MHz": {"HSE06": 6.05, "DD-PBE0": 6.04, "r²SCAN": 5.58, "PBEsol": 5.53}, "η_in_HSE06": 0.79}, {"nucleus": "⁷³Ge", "count": 1, "place_Å": "1.14 1.14 -2.22", "from_the_nearest_atom_with_the_most_spin_Å": 1.95, "neighbours": "6 O at 1.83 to 1.95 Å", "spin_on_each_atom": {"HSE06": -0.008, "DD-PBE0": -0.008, "r²SCAN": -0.009, "PBEsol": -0.007}, "spin_in_its_sphere_in_HSE06": {"s": -0.003, "p": -0.008, "d": -0.002}, "isotropic_a_MHz": {"HSE06": 4.38, "DD-PBE0": 4.33, "r²SCAN": 4.71, "PBEsol": 4.81}, "axial_b_MHz": {"HSE06": 0.15, "DD-PBE0": 0.15, "r²SCAN": 0.16, "PBEsol": 0.11}, "principal_values_in_HSE06_MHz": [4.68, 4.34, 4.13], "axis_of_b_in_HSE06": "-0.56 -0.56 0.61", "quadrupole_coupling_eQVzz/h_MHz": {"HSE06": 21.2, "DD-PBE0": 21.2, "r²SCAN": 18.7, "PBEsol": 16.8}, "η_in_HSE06": 0.29}], "agreement_between_methods": {"about": "Each is against HSE06. The overlap is 1 − Σ|s − s′|/Σ(|s| + |s′|) over all atoms, and is 1 where their spins are the same. The counts and the mean are over the shells above that have a principal value of 5 MHz or more in HSE06, and the mean is of the changes' sizes, in the principal value whose axis lies nearest to that of HSE06's largest. DD-PBE0 has nearly HSE06's share of exact exchange in this host, so their agreement is little test.", "DD-PBE0": {"overlap_of_the_atoms'_spins": 1.0, "shells_with_the_same_sign_of_a": "7 of 7", "same_strongest_shell": true, "mean_change_in_the_largest_principal_value_percent": 0}, "r²SCAN": {"overlap_of_the_atoms'_spins": 0.8, "shells_with_the_same_sign_of_a": "7 of 7", "same_strongest_shell": true, "mean_change_in_the_largest_principal_value_percent": 23}, "PBEsol": {"overlap_of_the_atoms'_spins": 0.64, "shells_with_the_same_sign_of_a": "7 of 7", "same_strongest_shell": true, "mean_change_in_the_largest_principal_value_percent": 29}}, "host_crystal": {"space_group": "P4_2/mnm", "primitive_cell_Å": ["0.0000 0.0000 2.8701", "4.4116 0.0000 0.0000", "0.0000 4.4116 0.0000"], "supercell_matrix": [[3, 0, 2], [-3, 2, 0], [-3, 0, 2]], "nearest_image_Å": 12.3}, "run_times": ["a rough start in PBEsol or PBEsol+U, an HSE06 relaxation, and the couplings in HSE06 and then in the three other methods, in VASP (144 atoms): 6,283 s on 16 vCPUs (AMD EPYC).", "a rough start in PBEsol or PBEsol+U and an HSE06 relaxation of the other state, in VASP (144 atoms): 2,621 s on 16 vCPUs (Intel Xeon)."]}